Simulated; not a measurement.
{"formula": "CaLaGa3OS6", "space_group": "P2_1", "property": "large polarons", "method": {"name": "r²SCAN, by Fröhlich's model and Feynman's solution of it, from the band masses, the Born charges and the vibrations at Γ", "program": "dft", "known_error": "In our tests on six simple semiconductors and halides, the electrons' coupling lay within 20% of the value that follows from measurements in five (listed by Devreese, arXiv:cond-mat/0004497) and was half of it in CuCl (whose measured phonon we took from memory), and holes, edges of d or f bands and compounds of Pb, Bi or Po weren't tested."}, "notes": ["Masses are in electron masses, at the polar phonons' energy from each band edge, and α is the Fröhlich coupling. The model leaves out short-range forces, which can trap a carrier whatever its α.", "Here k is in the reciprocal vectors of the cell that is given.", "The remaining notes are on the crystal's structure and ground state.", "The gap in r²SCAN is typically 20 to 30% too narrow, by our tests."], "values": {"electron_frohlich_coupling": 1.64, "electron_polaron_binding_meV": 63, "electron_polaron_mass_m_e": 0.98, "hole_frohlich_coupling": null, "hole_polaron_binding_meV": null, "hole_polaron_mass_m_e": null, "mean_longitudinal_polar_phonon_meV": 38}, "structure": {"cell": {"a": 6.058, "b": 9.33, "c": 9.325, "beta": 90.11}, "sites": [["Ca", "2a", 0.0118, 0, 0.4059], ["La", "2a", 0.013, 0.3044, 0.1005], ["Ga", "2a", 0.4295, 0.0275, 0.1234], ["Ga", "2a", 0.4307, 0.2808, 0.3765], ["Ga", "2a", 0.5003, 0.1554, 0.7441], ["O", "2a", 0.2842, 0.1606, 0.2422], ["S", "2a", 0.2065, 0.7867, 0.6165], ["S", "2a", 0.2071, 0.5174, 0.8854], ["S", "2a", 0.2493, 0.2193, 0.5791], ["S", "2a", 0.2504, 0.488, 0.3196], ["S", "2a", 0.2541, 0.0852, 0.9141], ["S", "2a", 0.2521, 0.8232, 0.1857]], "relaxed_in": "r²SCAN", "starting_structure": "a calculated one from the Materials Project"}, "ground_state": {"method": "r²SCAN", "program": "dft", "energy_above_hull_meV_per_atom": 0, "magnetic_order": "none"}, "notes_on_the_results": {"notes": ["ε∞ is 5.08 and ε₀ is 10.9, and 1/ε∞ − 1/ε₀, as a mean over directions, is 0.105. The longitudinal polar modes that screen most lie between 23 and 57 meV.", "Electrons, at Γ: the conductivity mass is 0.72, and α uses ⟨√m⟩² = 0.64. Summed over the polar modes, α is 1.64, and with a mean phonon of 38 meV the length √(ħ/2mω) is 12.5 Å. The polaron is bound by 63.4 meV, and its mass is 0.98.", "Holes, at a point near k = (0, 0.46, 0.5): the conductivity mass is 1.9, and α uses ⟨√m⟩² = 2.1, over 2 bands. Summed over the polar modes, α is 2.95, and with a mean phonon of 38 meV the length √(ħ/2mω) is 7.0 Å. The polaron is bound by 116 meV, and its mass is 3.8. With the band's anisotropy, the coupling adds to the polaron's mass, to first order, as α = 3.29 would in a round band. The bands' mixing, which is left out, would make the polaron heavier. By direction and band, the masses run from about 0.94 to 15 or more, so one mass stands for them only roughly. Many carriers would lie further from the edge than the band was followed, so the conductivity mass and the polaron's mass are rough. The band is no ellipsoid, and by a rough estimate its warping could change the polaron's mass by over a fifth. None of these numbers for the holes counts as a value, since in r²SCAN another valley at Γ, or a flat stretch of the band, lies within 0.05 eV of their edge, and the model leaves that out.", "Each band within 0.12 eV of an edge is calculated out to 0.4 Å⁻¹ from it, and interpolated smoothly between the calculated directions. The conductivity mass is from the carriers' mean squared speed in those bands, by Boltzmann's weights. Their kT is set to two fifths of the phonons' energy, so that a parabolic band's current would be carried at that energy.", "For the coupling and the range of masses, a band is taken as a parabola in each direction, which understates α and the polaron's mass where it flattens further out. Where it doesn't reach the phonons' energy, the parabola is fitted where it comes nearest to that, and is rough. In the coupling, a split-off band counts by its Boltzmann factor at 300 K, or is left out if it's over 0.04 eV away and flat in some direction. A polaron's mass is the conductivity mass times the factor that Feynman's whole solution gives for the ellipsoid that best fits its band."]}, "run_times": {"this_property": ["r²SCAN DFPT Γ-point phonons, permittivity and Born charges with their ground state (24 atoms, 16 k-points, further k-points of its own for the field's response): 2.4 min on 16 vCPUs (Intel Xeon).", "r²SCAN single point with band energies, 5 runs (24 atoms, 16 k-points): from 17 s (bands at 15 k-points) to 1.8 min (bands at 197 k-points) on 16 vCPUs (Intel Xeon), summing to 4.4 min.", "r²SCAN single point with band energies, 2 runs (24 atoms, 16 k-points): 23 s (bands at 1 k-point) and 31 s (bands at 5 k-points) on 4 vCPUs (Intel Xeon).", "Together these used 1.9 vCPU-hours."]}}